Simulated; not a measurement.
{"formula": "Li2Ba2CeSe5", "space_group": "C2/m", "property": "relaxed structure and formation energy", "method": {"name": "r²SCAN+rVV10", "program": "dft", "known_error": "On compounds with a large volume per atom in our tests, it missed measured formation enthalpies by 0.06 eV per atom and volumes by 1.7% on average. Its competing phases and elements may have used any of our builds. Put on one zero, their energies agreed within 0.13 meV per atom in nine of ten, but about one magnetic run in fifty ended in another state."}, "notes": ["A learned potential took the relaxation's first steps, and DFT finished it. No distortion of lower symmetry was looked for, except any that an order of spins or orbitals brings, so the crystal may be unstable against one.", "The hull is built from a list of measured and predicted phases of these elements, in the same method. Most of those were relaxed by a learned potential and then loosely by DFT, which in a few left the potential's cell as it was.", "A label such as Se1 counts that element's sites, in the structure's order.", "The formation energy is relative to bcc Li, bcc Ba, fcc Ce and trigonal Se.", "Our list of phases has no other structure of this formula, so none was compared.", "r²SCAN leaves the 4f electron of trivalent Ce at the Fermi level, which can make an insulator a metal. A partly filled 4f shell has several states in r²SCAN, and a calculation can end in one that is up to 0.1 eV per atom above the lowest."], "caution": "Some of these results are doubtful; see the notes after them.", "structure": {"cell": {"a": 14.129, "b": 4.354, "c": 10.048, "beta": 118.34}, "sites": [["Li", "4i", 0.4273, 0, 0.6765], ["Ba", "4i", 0.1713, 0, 0.7147], ["Ce", "2a", 0, 0, 0], ["Se", "2d", 0, 0.5, 0.5], ["Se", "4i", 0.1584, 0, 0.3039], ["Se", "4i", 0.3912, 0, 0.0641]], "relaxed_in": "r²SCAN+rVV10", "before_relaxation": {"source": "a guess, made by putting other elements into another crystal's structure, and relaxing or resizing it with learned potentials", "space_group": "C2/m", "cell": {"a": 14.284, "b": 4.366, "c": 10.11, "beta": 118.43}, "sites": [["Li", "4i", 0.4297, 0, 0.6801], ["Ba", "4i", 0.1716, 0, 0.715], ["Ce", "2a", 0, 0, 0], ["Se", "2d", 0, 0.5, 0.5], ["Se", "4i", 0.1581, 0, 0.3015], ["Se", "4i", 0.392, 0, 0.0636]]}}, "values": {"formation_energy_eV_per_atom": -1.977, "energy_above_hull_meV_per_atom": 0, "cohesive_energy_eV_per_atom": 4.53, "band_gap_eV": 0.87, "gap_is_direct": false, "least_direct_gap_eV": 0.91, "density_g_per_cm3": 5.03, "volume_Å3_per_atom": 27.2, "magnetic_order": "none", "dimensions_of_bonding": 3, "is_polar": false, "nearest_neighbours_Å": {"Li–Se": 2.44, "Ce–Se": 2.8, "Ba–Se": 3.21}, "neighbours": {"Li": "4 Se (1 at 2.44, 2 at 2.54 and 1 at 2.65 Å) [LiSe₄, with angles of 100, 101, 116 and 118°]", "Ba": "8 Se (7 at 3.21 to 3.51 and 1 at 4.04 Å) and 3 Li (1 at 3.81 and 2 at 3.94 Å) [1 more Se at 4.57 Å]", "Ce": "6 Se (2 at 2.80 and 4 at 2.91 Å) [CeSe₆ octahedron, angles 83 to 97°]", "Se1": "2 Li at 2.44 Å (180° apart) and 4 Ba at 3.21 Å", "Se2": "2 Li at 2.54 Å (118° apart), 1 Ce at 2.80 Å and 3 Ba (2 at 3.32 and 1 at 4.04 Å)", "Se3": "1 Li at 2.65 Å, 2 Ce at 2.91 Å and 3 Ba (1 at 3.41 and 2 at 3.51 Å)"}, "shortest_distances_of_other_pairs_Å": {"Li–Ce": 3.63}, "lowest_mixture_of_other_formulas": [{"formula": "LiBaCeSe3", "space_group": "Pnma", "share_of_atoms": 0.48, "formation_energy_eV_per_atom": -2.107, "structure_is_from": "OQMD"}, {"formula": "Ba3CeSe7", "space_group": "Imm2", "share_of_atoms": 0.22, "formation_energy_eV_per_atom": -1.859, "structure_is_by_analogy": true}, {"formula": "Li2Se", "space_group": "Fm-3m", "share_of_atoms": 0.18, "formation_energy_eV_per_atom": -1.42, "structure_is_from": "the Materials Project"}, {"formula": "BaSe", "space_group": "Fm-3m", "share_of_atoms": 0.12, "formation_energy_eV_per_atom": -2.395, "structure_is_from": "the Materials Project"}], "energy_above_that_mixture_meV_per_atom": -14}, "notes_on_the_results": {"notes": ["Through its 4 Se, Li shares edges with 5 Ba and 2 Ce, and corners with 3 Li (Li–Se–Li 118 to 180°) and 3 Ba. Through its 8 Se, Ba shares faces with 2 Ba, edges with 5 Li, 5 Ba and 3 Ce, and corners with 3 Li, 2 Ba and 3 Ce. Through its 6 Se, Ce shares edges with 4 Li, 6 Ba and 2 Ce, and corners with 6 Ba.", "The relaxed crystal is itself among the listed phases, one built by analogy with a form of Ba₂Cu₂USe₅.", "No moments survive from a start with parallel spins.", "The band gap is indirect, from Γ to the zone-boundary point k = (0.5, 0.5, 0). The least direct gap lies at Γ. Here k is in the reciprocal axes of the conventional cell.", "At its size, the gap in r²SCAN+rVV10 is typically 20 to 40% too narrow, by our tests, and can be under half the real one.", "Its Ce comes out tetravalent, with no moment, which is doubtful in a compound without N, O, F or Cl: in our tests Ce was trivalent in all 30 such compounds that had a gap and a measured structure, though most of their formulas ask for that. So the real crystal, if it exists, may have moments on Ce, and then a narrower gap or none, whatever the method's usual error."]}, "run_times": {"relaxation_and_ground_state": ["The learned potential PET-MAD, first guess at the structure, which DFT may not use (10 atoms): 17 s on 4 vCPUs (AMD EPYC).", "r²SCAN+rVV10 single point (10 atoms, 36 k-points, spin-polarised): 24 s on 4 vCPUs (Intel Xeon).", "r²SCAN+rVV10 single point, 2 runs (10 atoms): 7 s (144 k-points) and 13 s (160 k-points) on 16 vCPUs.", "r²SCAN+rVV10 relaxation (10 atoms, 81 k-points, 5 steps): 15 s on 16 vCPUs (Intel Xeon).", "r²SCAN+rVV10 single point with band energies, 2 runs (10 atoms, 108 k-points): 11 s (bands at 141 k-points) and 12 s (bands at 51 k-points) on 16 vCPUs.", "Together these used 18 vCPU-minutes."]}}